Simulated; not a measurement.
{"formula": "BaCo(PO4)2", "space_group": "C2/m", "property": "Bader charges", "method": {"name": "r²SCAN+U (U = 2.3 eV on Co), with Bader's analysis of the density", "program": "our DFT code", "known_error": "In our tests on over 100 crystals, our DFT code's and VASP's mean charges of an element differed by 0.01 e in the median, and by about 0.3 e at most, in perchlorates, where our DFT code's match a calculation with all the electrons."}, "notes": ["Sites are numbered by element in the order of the structure's list, and are given only where an element's atoms differ by 0.05 e or more.", "A Bader charge is not an oxidation state: in a salt it's usually smaller, and in an alloy it also counts how the atoms share the space.", "Our own script averages the atoms' charges, and gives any maximum of the density on a bond between two like atoms of a non-metal or metalloid to those atoms.", "The remaining notes are on the crystal's structure and ground state.", "In our tests on oxides, the gap in r²SCAN with a U missed measured ones by 0.5 eV on average, and was about as often too wide as too narrow.", "r²SCAN+U can choose the wrong magnetic order, or give one to a crystal that really has none."], "structure": {"cell": {"a": 7.797, "b": 5.1, "c": 7.704, "beta": 95.92}, "sites": [["Ba", "2a", 0, 0, 0], ["Co", "2c", 0, 0, 0.5], ["P", "4i", 0.3744, 0, 0.6925], ["O", "4i", 0.2332, 0, 0.5372], ["O", "4i", 0.3188, 0, 0.8754], ["O", "8j", 0.0123, 0.2519, 0.3223]], "relaxed_in": "r²SCAN+U (U = 2.3 eV on Co)", "starting_structure": "a guess, made by putting other elements into a structure that a learned potential had relaxed, and scaling its cell"}, "values": {"mean_charges_e": {"Ba": 1.71, "Co": 1.81, "P": 3.87, "O": -1.41}, "charges_of_unlike_sites_e": {"O1": -1.31, "O2": -1.54, "O3": -1.39}, "mean_basin_volumes_Å3": {"Ba": 24.4, "Co": 6.5, "P": 2.9, "O": 14.3}}, "ground_state": {"method": "r²SCAN+U", "program": "our DFT code", "energy_above_hull_meV_per_atom": 79, "magnetic_order": "antiferromagnetic"}, "run_times": {"this_property": ["Our DFT code, r²SCAN+U single point with Bader charges (24 atoms, 128 k-points, spin-polarised): 67 s on 16 vCPUs (AMD EPYC)."]}}